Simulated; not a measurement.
{"material": "amorphous Hf₅₇Al₄₃ oxide", "family": "amorphous high-κ oxides", "design": {"base": "Al", "second": "Hf", "second_percent": 57, "third": null, "third_percent": 0, "fourth": null, "fourth_percent": 0, "nitrogen": 0}, "nominal_atomic_percent": {"Al": 15.44, "Hf": 20.47, "O": 64.09}, "method": "One cell of this glass, which learned potentials quenched from the melt and DFT then relaxed. One cell's values scatter about the glass's. Springs kept the hot anions from pairing. So fast a quench leaves more disorder than a real glass has, and the composition may really crystallise or unmix. VASP then calculated the cells in r²SCAN+rVV10 at one k-point, without spin. A learned potential proposes how the ions follow a strain or a field, and directions in which it slides are pinned. That can leave one cell's modulus a fifth too high. The moduli are Voigt's averages, an upper bound. Neighbours are counted within 1.32 times the cation's usual distance to its three nearest anions, and their means are over the cations. The mean bond length averages each kind of bond's median. The formation energy is from the elements' crystals and molecules, with no correction. The electrons' responses are plain r²SCAN's. The spectrum is of independent electrons on a finer mesh, with the empty bands raised by HSE06's shift. Tauc's line is fitted where α is 30,000 to 200,000 per cm, and no gap is given where it ends well below the cells' lowest transitions. The index is at 633 nm, from ε∞ in a finite field, with that spectrum's dispersion.", "check_against_measurements": {"summary": "Against measurements on dense films and bulk glasses of oxides and oxynitrides, this method's mean error, and its root-mean-square error in a change, were: density 1% low and 5% (45 cases); Young's modulus 18% low and 21% (29 cases); index 1% high and 3% (34 cases); dielectric constant κ 3% low and 37% (76 cases); Tauc gap 13% low and 23% (31 cases, and 1 with no value). Over amorphous materials of all sorts, they were 1% high and 2% for 50 bond lengths, and 1% high and 13% for 53 coordination numbers. No formation energy or thermal conductivity was compared.", "properties": {"density": {"bar": "met", "least_change_taken_as_resolved": "12%"}, "Young's modulus": {"bar": "missed, with an error in a change of 21% (23% among films), against a bar of 11% and 64% for predicting no change", "least_change_taken_as_resolved": "26%"}, "refractive index": {"bar": "missed, with an error in a change of 4.1% among films, against a bar of 3.5% and 19% for predicting no change", "least_change_taken_as_resolved": "7%"}, "dielectric constant κ": {"bar": "missed, with an error in a change of 37% (45% among films), against a bar of 15% and 90% for predicting no change", "least_change_taken_as_resolved": "57%"}, "Tauc gap": {"bar": "missed, with an error in a change of 23%, against a bar of 9% and 39% for predicting no change", "least_change_taken_as_resolved": "26%"}, "mean bond length": {"bar": "missed, with an error in a change of 2.7% among films, against a bar of 2% and 22% for predicting no change", "least_change_taken_as_resolved": "4%"}, "mean coordination number": {"bar": "missed, with an error in a change of 13% (15% among films), against a bar of 10% and 69% for predicting no change", "least_change_taken_as_resolved": "17%"}}}, "atoms_in_the_cell": {"Al": 16, "Hf": 21, "O": 66}, "density_g_per_cm3": 7.434, "youngs_modulus_gpa": 146.534, "mean_coordination": 5.784, "mean_bond_length_angstrom": 2.005, "formation_energy_ev_per_atom": -3.528, "bulk_modulus_gpa": 141.301, "shear_modulus_gpa": 55.206, "failures": [], "structure_from_the_learned_potential": {"cubic_cell_side_angstrom": 10.548, "positions_angstrom": {"Al": [[7.845, 9.119, 7.299], [4.384, 2.239, 8.594], [8.336, 0.812, 3.211], [3.197, 2.015, 0.842], [0.346, 3.008, 0.455], [4.641, 5.229, 8.219], [1.368, 2.051, 8.529], [0.133, 9.901, 7.113], [9.207, 0.63, 9.631], [1.742, 8.532, 4.222], [7.774, 3.14, 10.211], [3.623, 7.305, 9.389], [10.074, 2.545, 4.78], [6.202, 1.083, 0.776], [3.768, 6.122, 4.474], [8.001, 9.022, 0.899]], "Hf": [[9.356, 4.27, 7.319], [2.321, 3.765, 3.453], [5.121, 4.779, 0.616], [4.857, 3.191, 5.752], [7.499, 6.547, 9.295], [2.384, 0.795, 5.649], [10.033, 5.58, 4.166], [7.482, 1.524, 6.881], [7.219, 3.674, 2.836], [1.108, 5.632, 8.645], [1.922, 6.253, 1.391], [5.543, 9.621, 9.156], [0.711, 8.876, 10.479], [3.807, 9.206, 1.754], [4.838, 8.568, 5.898], [9.467, 5.595, 0.879], [6.515, 7.401, 2.783], [9.259, 8.741, 4.418], [6.982, 5.894, 5.694], [0.941, 0.461, 2.537], [5.009, 0.643, 3.804]], "O": [[2.787, 10.25, 3.553], [3.34, 4.518, 5.092], [0.926, 4.709, 0.064], [8.184, 6.995, 4.297], [9.649, 0.78, 2.053], [8.686, 4.755, 5.439], [7.361, 8.537, 8.929], [6.351, 2.969, 0.972], [0.713, 3.662, 8.185], [0.137, 1.641, 9.832], [8.92, 0.18, 7.911], [7.791, 1.339, 10.372], [9.529, 5.98, 9.406], [4.372, 8.432, 7.85], [7.994, 9.048, 2.68], [5.042, 7.676, 1.626], [9.238, 3.5, 0.681], [9.363, 9.634, 10.544], [4.365, 0.811, 1.614], [7.736, 5.629, 7.555], [2.37, 7.974, 2.414], [9.382, 8.756, 6.476], [6.706, 1.163, 2.611], [0.384, 7.269, 4.476], [4.214, 10.44, 5.688], [8.733, 2.555, 3.64], [5.829, 2.51, 7.448], [1.342, 9.58, 5.741], [0.617, 3.961, 4.73], [3.769, 3.523, 1.58], [8.629, 5.117, 2.688], [5.419, 6.438, 9.276], [1.787, 7.27, 9.882], [0.093, 5.842, 7.023], [5.348, 9.238, 3.595], [6.279, 4.139, 4.523], [3.069, 5.576, 2.965], [9.269, 2.44, 6.306], [6.182, 1.625, 5.148], [3.149, 7.657, 5.084], [1.88, 10.187, 0.913], [5.296, 5.067, 6.65], [0.684, 9.323, 8.64], [3.605, 2.173, 4.27], [4.686, 3.861, 9.302], [2.794, 2.037, 9.646], [6.767, 7.938, 6.332], [0.059, 7.244, 1.169], [1.557, 2.346, 1.662], [7.864, 7.229, 0.816], [7.27, 4.885, 10.398], [6.13, 5.387, 2.251], [3.344, 2.223, 7.051], [3.568, 6.002, 0.28], [6.473, 10.313, 7.325], [8.557, 0.083, 4.805], [0.926, 1.539, 4.328], [8.206, 3.009, 8.473], [5.434, 6.767, 4.507], [1.03, 0.975, 7.194], [0.656, 4.995, 2.485], [6.438, 9.808, 0.519], [3.931, 8.895, 10.243], [5.201, 1.003, 9.616], [3.062, 5.97, 8.157], [0.284, 9.345, 3.341]]}}, "structure_relaxed_by_dft": {"cubic_cell_side_angstrom": 10.536, "positions_angstrom": {"Al": [[7.862, 9.088, 7.416], [4.332, 2.185, 8.563], [8.516, 1.169, 2.757], [3.159, 2.083, 0.809], [0.131, 2.836, 0.694], [4.52, 5.16, 8.168], [1.306, 2.044, 8.538], [0.173, 9.882, 7.024], [9.155, 0.691, 9.712], [1.781, 8.469, 4.106], [7.696, 3.158, 10.186], [3.569, 7.249, 9.393], [10.008, 2.363, 4.636], [6.1, 1.057, 0.795], [3.725, 6.055, 4.465], [7.899, 8.899, 0.668]], "Hf": [[9.397, 4.111, 7.189], [2.409, 3.518, 3.522], [5.058, 4.792, 0.532], [4.943, 3.067, 5.709], [7.403, 6.499, 9.077], [2.494, 0.729, 5.598], [9.993, 5.585, 4.149], [7.478, 1.489, 7.063], [7.142, 3.923, 2.751], [0.982, 5.625, 8.647], [1.796, 6.176, 1.379], [5.526, 9.575, 9.176], [0.651, 8.866, 10.444], [3.6, 9.375, 1.666], [4.99, 8.417, 6.006], [9.334, 5.673, 0.842], [6.68, 7.415, 2.956], [9.299, 8.85, 4.234], [6.991, 5.78, 5.781], [0.891, 0.45, 2.63], [5.452, 0.237, 3.975]], "O": [[2.7, 10.164, 3.494], [3.443, 4.384, 5.057], [0.854, 4.631, 0.022], [8.104, 7.121, 4.491], [9.869, 1.318, 1.651], [8.645, 4.693, 5.356], [7.462, 8.575, 9.125], [6.282, 2.993, 1.054], [0.74, 3.642, 8.054], [0.077, 1.708, 9.791], [8.823, 0.165, 8.041], [7.701, 1.373, 10.429], [9.45, 6.075, 9.353], [4.309, 8.398, 7.925], [8.097, 8.891, 2.515], [5.197, 8.827, 2.719], [9.063, 3.611, 0.727], [9.351, 9.713, 0.111], [4.316, 0.852, 1.494], [7.709, 5.221, 7.579], [2.401, 7.899, 2.331], [9.232, 9.074, 6.28], [6.801, 0.96, 2.543], [0.301, 7.338, 4.429], [4.212, 10.206, 5.604], [8.694, 2.811, 3.441], [5.833, 2.506, 7.501], [1.247, 9.59, 5.561], [0.535, 3.913, 4.601], [3.729, 3.58, 1.596], [8.366, 5.504, 2.702], [5.32, 6.359, 9.238], [1.762, 7.244, 9.881], [10.536, 5.793, 6.953], [6.495, 9.281, 4.782], [6.248, 4.126, 4.474], [2.722, 5.506, 3.104], [9.187, 2.295, 6.181], [6.389, 1.529, 5.228], [3.174, 7.635, 5.049], [1.78, 10.248, 0.876], [5.255, 4.982, 6.647], [0.533, 9.161, 8.549], [3.815, 1.996, 4.263], [4.547, 3.815, 9.28], [2.764, 1.985, 9.591], [6.833, 7.557, 6.921], [10.535, 7.279, 1.065], [1.609, 2.349, 1.711], [7.681, 7.144, 0.701], [7.122, 4.858, 10.267], [5.882, 5.613, 2.198], [3.431, 2.093, 6.966], [3.587, 6.114, 0.421], [6.427, 10.182, 7.358], [9.424, 0.471, 4.102], [1.177, 1.69, 4.285], [8.301, 2.879, 8.498], [5.439, 6.731, 4.616], [1.098, 0.912, 7.189], [0.28, 5.085, 2.346], [6.377, 9.788, 0.502], [4.004, 8.735, 10.344], [5.178, 0.966, 9.563], [2.965, 5.921, 8.176], [0.301, 9.182, 2.971]]}}, "run_times": ["melt and quench on the learned potential PET-MAD-S 1.6 (with VASP's single points, to correct its pressure), 4 runs (103 atoms): 2,897 to 6,478 s each on 4 vCPUs (AMD EPYC, Intel Xeon).", "r²SCAN+rVV10 relaxation in VASP, 6 runs (103 atoms): 232 to 1,431 s each on 16 vCPUs (AMD EPYC, Intel Xeon).", "r²SCAN response to a field in VASP, 4 runs (103 atoms): 755 to 1,940 s each on 16 vCPUs (AMD EPYC, Intel Xeon).", "r²SCAN+rVV10 force constants in VASP, 4 runs (103 atoms): 427 to 759 s each on 16 vCPUs (AMD EPYC, Intel Xeon).", "r²SCAN+rVV10 elastic constants in VASP, 6 runs (103 atoms): 656 to 1,142 s each on 16 vCPUs (AMD EPYC, Intel Xeon).", "HSE06 levels in VASP, 4 runs (103 atoms): 126 to 243 s each on 16 vCPUs (AMD EPYC, Intel Xeon).", "r²SCAN optical spectrum in VASP, 4 runs (103 atoms): 424 to 950 s each on 16 vCPUs (AMD EPYC, Intel Xeon).", "melt and quench on the learned potential PET-MAD-S 1.6, 2 runs (103 atoms): 4,311 to 4,903 s each on 4 vCPUs (Intel Xeon)."]}